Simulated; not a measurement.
{"formula": "Pb2(CO3)Br2", "space_group": "P4/mbm", "property": "Bader charges", "method": {"name": "r²SCAN, with Bader's analysis of the density", "program": "our DFT code", "known_error": "In our tests on over 100 crystals, our DFT code's and VASP's mean charges of an element differed by 0.01 e in the median, and by about 0.3 e at most, in perchlorates, where our DFT code's match a calculation with all the electrons."}, "notes": ["Sites are numbered by element in the order of the structure's list, and are given only where an element's atoms differ by 0.05 e or more.", "A Bader charge is not an oxidation state: in a salt it's usually smaller, and in an alloy it also counts how the atoms share the space.", "Our own script averages the atoms' charges, and gives any maximum of the density on a bond between two like atoms of a non-metal or metalloid to those atoms.", "The values leave out spin–orbit coupling.", "The remaining notes are on the crystal's structure and ground state.", "The gap in r²SCAN is typically 20 to 30% too narrow, by our tests.", "With spin–orbit coupling a gap in r²SCAN is usually too narrow, so it needn't be nearer the real one than the gap without."], "values": {"mean_charges_e": {"Pb": 1.4, "C": 2.35, "O": -1.28, "Br": -0.66}, "charges_of_unlike_sites_e": {"O1": -1.24, "O2": -1.3, "Br1": -0.63, "Br2": -0.68}, "mean_basin_volumes_Å3": {"Pb": 22.4, "C": 3.3, "O": 13.8, "Br": 35.3}}, "structure": {"cell": {"a": 8.369, "c": 9.151}, "sites": [["Pb", "8k", 0.162, 0.662, 0.2498], ["C", "4g", 0.3243, 0.8243, 0], ["O", "4g", 0.2139, 0.7139, 0], ["O", "8k", 0.3735, 0.8735, 0.1243], ["Br", "4e", 0, 0, 0.2314], ["Br", "4h", 0.3485, 0.8485, 0.5]], "relaxed_in": "r²SCAN", "starting_structure": "a measured one from the Crystallography Open Database"}, "ground_state": {"method": "r²SCAN", "program": "our DFT code", "energy_above_hull_meV_per_atom": 0, "magnetic_order": "none"}, "run_times": {"this_property": ["Our DFT code, r²SCAN single point with Bader charges (32 atoms, 64 k-points): 19 s on 16 vCPUs (AMD EPYC)."]}}